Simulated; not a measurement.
{"what": "the Si 2p XPS line, atom by atom", "series": ["the Si 2p line in this stack, by the atom's bonds and depth, with typical atoms of the commonest and the most unlike bondings", "the core lines of SiO₂ on Si(110) and of stacks of the same bonding, by the channel's share of Ge", "the Si 2p line of a film, from that of the Si beside it, by the film", "the Si 2p line of Si in each bonding at an interface, from that of the Si there, by the stack"], "stack": "SiO₂ on Si(110)", "model": "The clean cell has 231 atoms and is 10.9 × 11.5 Å in the plane. It repeats 19 Å of Si and 12 Å of amorphous SiO₂, with no vacuum. In the plane the Si has r²SCAN's lattice constant (a = 5.444 Å). The film is one small, fully bonded network of about 2.3 g/cm³, which stands in for the glass. The channel's atoms with one, two and three bonds to O number 10, 1 and 0 at interface 1, and 10, 0 and 0 at interface 2. The cell is one of 48 networks that were annealed by switching bonds under a model of springs, with six H atoms on chosen sorts of site. The learned potential PET-MAD relaxed the lowest, and r²SCAN chose among eight for a low energy, a clean gap, a small field in the channel and a usual density. The cell was aged until 47 anneals and pushes with PET-MAD proposed nothing that r²SCAN put 0.01 eV lower. r²SCAN then relaxed its atoms and its period. A real interface has many local structures, and this is only one.", "method": "XPS binding energies by ΔSCF in VASP 6.6.1, with plane waves to 420 eV and PAW potentials, in the screened hybrid HSE06, the meta-GGA r²SCAN and the GGA PBEsol, each self-consistent. A binding energy is the total energy with one core electron taken from one atom, less the ground state's, with the atoms held. The valence electrons relax about the hole. The hole is spherical and has no spin, and the other core electrons are frozen, so there are no multiplets, spin–orbit splittings, satellites or widths. The structures were relaxed beforehand in our DFT code's HSE06. The runs have the one k-point (¼, ¼, ¼). The electron leaves the cell, and the hole's periodic images are removed by this study's own solution of Komsa and Pasquarello's model, with the layers' calculated optical permittivities. That leaves a lone hole at its nearest interface, with the thick layer on each side going on for ever, and with any layer of under 8.5 Å between them as it is. No layer has free carriers. The PAW files are H, O and Si_GW. VASP's warning from BRMIX comes once, as a charged cell's run starts from neutral atoms' densities, and is harmless there. Where mixing didn't settle, a run went on by direct minimisation, and any error from FEXCP is that first try's.", "known_errors": "Against measurements, this study's HSE06 values (r²SCAN's at metals) were off on average by 0.32 eV (28.4%) in 55 shifts of atoms at interfaces or defects (with the right sign in 50 of the 51 of 0.3 eV or more), 0.33 eV (12.1%) in 16 shifts between layers (with the right sign in 16 of the 16 of 0.3 eV or more) and 0.42 eV (42% of a typical shift of 1 eV) in 38 lines counted from another element's or from a metal's Fermi level. Our marks are 25% with nine right signs in ten for each of the first two groups, and 0.5 eV for the third. By those, the first misses. Without GeO₂'s values, whose miss led us to change Ge's PAW file, the first group was 0.29 eV (26.6%) off, and the first misses. 49 more measured values have no calculated one. A measured peak's assignment to a bonding is itself often inferred, and some were measured on another shell, as Ga's and Ge's 3d. Of the shifts in the first two groups, Si's 36 were 0.20 eV (10.8%) off. As a test of the frozen core, HSE06's shifts between gas molecules were set against all-electron ΔSCF in PySCF: Si 2p was, on average over 5 shifts, 0.26 eV (12%) too large. In r²SCAN, a cell of twice the area moved six shifts in three clean stacks by up to 0.04 eV (4% of a shift of 1 eV), and a 4 × 4 mesh of k-points by up to 0.01. A shift between two layers includes this model's interface dipole. Its error can only be judged from the band offsets, which have the functional's own error too. In our DFT code's HSE06 its barrier for holes from Si into amorphous SiO₂, as a mean over its interfaces, is 0.91 eV (20%) under the median of 4 laboratories' measurements.", "conventions": "A shift is positive where the binding energy is higher, and counts from a layer's mean line in the clean stack: Si 2p from that of the Si. A mean line is that of the layer's regular inner atoms, with their mean initial state and the mean screening of up to three of them. A shift's initial-state part is that of the core's Kohn–Sham level in the ground state, and its final-state part is the rest, which comes from how the hole is screened. Each binding energy is calculated as a difference from the same line in a gas, and put on an absolute scale by the measured Si 2p at 107.3 eV in SiH₄ (as given in Ozaki, arXiv:1607.05544, 2016). A shift uses no measured value. The valence edge of Si is its bulk's, at the layer's middle in the clean stack, in each functional's own bands, and a crystal's includes spin–orbit coupling. Its distance from this cell's last filled level is our DFT code's, with r²SCAN's for PBEsol. A measurement from the Fermi level is higher by that level's height over the edge. An IAO charge is an atom's charge in our DFT code's intrinsic atomic orbitals, in HSE06, without the hole. Atoms keep their numbers in the clean stack. A depth counts from the plane that divides two layers, which an interface's own atoms can lie on either side of. Both interfaces are Si(110) under SiO₂.", "mean_lines": [{"line": "Si 2p", "layer": "Si", "inner_atoms": 72, "of_which_a_hole_counts_in_the_mean": 1, "shift_eV": "the zero", "Si 2p binding energy from the valence edge of Si, eV": {"HSE06": 99.14, "r²SCAN": 99.28, "PBEsol": 99.59}, "standard_deviation_of_their_initial_state_shifts_in_PBEsol_eV": 0.04, "slope_of_the_layer's_initial_state_shifts_along_z_in_PBEsol_eV_per_nm": 0.02, "part of the line that is screening by the other layers, in the continuum model, eV": 0.02}, {"line": "Si 2p", "layer": "amorphous SiO₂", "inner_atoms": 17, "of_which_a_hole_counts_in_the_mean": 3, "shift_eV": {"HSE06": 3.9, "r²SCAN": 4.02, "PBEsol": 3.65}, "Si 2p binding energy from the valence edge of Si, eV": {"HSE06": 103.04, "r²SCAN": 103.3, "PBEsol": 103.24}, "standard_deviation_of_their_initial_state_shifts_in_PBEsol_eV": 0.13, "slope_of_the_layer's_initial_state_shifts_along_z_in_PBEsol_eV_per_nm": 0.04, "part of the line that is screening by the other layers, in the continuum model, eV": -0.26}], "atoms_with_a_hole": [{"atom": "Si69", "place": "8.6 Å into the Si from interface 1", "bonds_angstrom": {"Si81": 2.355, "Si58": 2.355, "Si71": 2.357, "Si65": 2.358}, "iao_charge": 0.0, "Si 2p shift, eV": {"HSE06": 0.0, "r²SCAN": 0.0, "PBEsol": 0.0}, "parts_of_PBEsol's_shift_eV": {"initial_state": 0.0, "final_state": 0.0}}, {"atom": "Si101", "place": "2.9 Å into the Si from interface 1", "bonds_angstrom": {"Si89": 2.331, "Si98": 2.368, "Si102": 2.371, "Si112": 2.377}, "iao_charge": -0.05, "Si 2p shift, eV": {"HSE06": -0.01, "r²SCAN": -0.01, "PBEsol": -0.01}, "parts_of_PBEsol's_shift_eV": {"initial_state": -0.06, "final_state": 0.05}}, {"atom": "Si112", "place": "1.0 Å into the Si from interface 1", "bonds_angstrom": {"O161": 1.65, "Si119": 2.347, "Si101": 2.377, "Si109": 2.386}, "iao_charge": 0.51, "Si 2p shift, eV": {"HSE06": 0.83, "r²SCAN": 0.83, "PBEsol": 0.74}, "parts_of_PBEsol's_shift_eV": {"initial_state": 0.37, "final_state": 0.37}}, {"atom": "Si113", "place": "0.9 Å into the Si from interface 1", "bonds_angstrom": {"Si122": 2.337, "Si117": 2.349, "Si118": 2.366, "Si105": 2.386}, "iao_charge": -0.22, "Si 2p shift, eV": {"HSE06": -0.2, "r²SCAN": -0.2, "PBEsol": -0.2}, "parts_of_PBEsol's_shift_eV": {"initial_state": -0.37, "final_state": 0.17}}, {"atom": "Si122", "place": "1.4 Å into the amorphous SiO₂ from interface 1", "bonds_angstrom": {"H123": 1.473, "O228": 1.619, "O189": 1.627, "Si113": 2.337}, "iao_charge": 1.2, "Si 2p shift, eV": {"HSE06": 1.9, "r²SCAN": 1.99, "PBEsol": 1.74}, "parts_of_PBEsol's_shift_eV": {"initial_state": 0.55, "final_state": 1.19}}, {"atom": "Si132", "place": "3.9 Å into the amorphous SiO₂ from interface 1", "bonds_angstrom": {"O194": 1.598, "O190": 1.6, "O180": 1.607, "O177": 1.616}, "iao_charge": 1.85, "Si 2p shift, eV": {"HSE06": 3.73, "r²SCAN": 3.85, "PBEsol": 3.48}, "parts_of_PBEsol's_shift_eV": {"initial_state": 1.16, "final_state": 2.32}}, {"atom": "Si138", "place": "5.1 Å into the amorphous SiO₂ from interface 1", "bonds_angstrom": {"O191": 1.604, "O190": 1.606, "O183": 1.619, "O201": 1.628}, "iao_charge": 1.86, "Si 2p shift, eV": {"HSE06": 4.06, "r²SCAN": 4.18, "PBEsol": 3.81}, "parts_of_PBEsol's_shift_eV": {"initial_state": 1.43, "final_state": 2.38}}, {"atom": "Si131", "place": "5.5 Å into the amorphous SiO₂ from interface 2", "bonds_angstrom": {"O203": 1.607, "O230": 1.616, "O165": 1.622, "O178": 1.626}, "iao_charge": 1.83, "Si 2p shift, eV": {"HSE06": 3.86, "r²SCAN": 3.98, "PBEsol": 3.61}, "parts_of_PBEsol's_shift_eV": {"initial_state": 1.26, "final_state": 2.35}}, {"atom": "Si126", "place": "4.3 Å into the amorphous SiO₂ from interface 2", "bonds_angstrom": {"H127": 1.462, "O208": 1.598, "O172": 1.614, "O204": 1.63}, "iao_charge": 1.58, "Si 2p shift, eV": {"HSE06": 3.1, "r²SCAN": 3.22, "PBEsol": 2.89}, "parts_of_PBEsol's_shift_eV": {"initial_state": 0.63, "final_state": 2.26}}, {"atom": "Si2", "place": "0.9 Å into the Si from interface 2", "bonds_angstrom": {"H125": 1.484, "Si24": 2.312, "Si10": 2.344, "Si5": 2.347}, "iao_charge": -0.02, "Si 2p shift, eV": {"HSE06": -0.25, "r²SCAN": -0.23, "PBEsol": -0.26}, "parts_of_PBEsol's_shift_eV": {"initial_state": -0.58, "final_state": 0.32}}], "agreement_of_the_functionals_on_those_shifts": {"margin": 0.1, "all methods": {"on_each_atom's_sign": {"agree": 8, "disagree": 0, "too_close_to_tell": 2}, "on_each_pair's_order": {"agree": 43, "disagree": 0, "too_close_to_tell": 2}}, "r²SCAN against HSE06": {"on_each_atom's_sign": {"agree": 8, "disagree": 0, "too_close_to_tell": 2}, "on_each_pair's_order": {"agree": 43, "disagree": 0, "too_close_to_tell": 2}, "mean_difference": 0.059, "mean_absolute_difference_as_percent_of_the_mean_size": 3.3, "mean_absolute_difference_in_changes_between_atoms_as_percent_of_their_mean_size": 3.1}, "PBEsol against HSE06": {"on_each_atom's_sign": {"agree": 8, "disagree": 0, "too_close_to_tell": 2}, "on_each_pair's_order": {"agree": 43, "disagree": 0, "too_close_to_tell": 2}, "mean_difference": -0.122, "mean_absolute_difference_as_percent_of_the_mean_size": 6.8, "mean_absolute_difference_in_changes_between_atoms_as_percent_of_their_mean_size": 6.1}}, "PBEsol's initial-state shifts of all the Si atoms, with no hole": [{"layer": "Si", "bonded_to": "two O, one H and one Si", "atoms": 1, "mean_eV": 0.55}, {"layer": "Si", "bonded_to": "three Si and one H", "atoms": 3, "mean_eV": -0.46, "range_eV": [-0.58, -0.31]}, {"layer": "Si", "bonded_to": "three Si and one O", "atoms": 20, "mean_eV": 0.34, "range_eV": [0.11, 0.58]}, {"layer": "Si", "bonded_to": "four Si", "atoms": 97, "mean_eV": -0.02, "range_eV": [-0.37, 0.19]}, {"layer": "amorphous SiO₂", "bonded_to": "three O and one H", "atoms": 1, "mean_eV": 0.63}, {"layer": "amorphous SiO₂", "bonded_to": "four O", "atoms": 30, "mean_eV": 1.27, "range_eV": [1.02, 1.62]}], "median minutes for one hole on 32 CPUs, with each functional starting from the last one's orbitals": {"PBEsol": 3.2, "r²SCAN": 3.7, "HSE06": 13.1}, "run_times": ["single points of the ground state in VASP, in PBEsol, then r²SCAN, then HSE06 (231 atoms): 1,434 s on 32 vCPUs (AMD EPYC).", "single points with a core hole in VASP, in PBEsol, then r²SCAN, then HSE06, 10 runs (231 atoms): 803 to 1,592 s each on 32 vCPUs (AMD EPYC, Intel Xeon)."]}